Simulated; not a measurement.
{"formula": "WNi2Rh6", "space_group": "C2/m", "property": "orbital make-up of the electronic states", "method": {"name": "r²SCAN, with Löwdin's projections of the states", "program": "our DFT code", "known_error": "In our tests on 61 crystals, our DFT code and VASP agreed within 0.05 eV on a centre and 1 point on a share nine times in ten, but another choice of orbitals often changes a share by 10 to 60% of itself, and typically moves a centre by 0.1 eV, or by 0.3 for an early metal's d and 0.7 for a metal's p."}, "notes": ["Our DFT code projects the states on free atoms' orbitals, made orthogonal by Löwdin's method, and our own script averages over energy, so counts and shares are approximate.", "A shell's centre is the mean energy of the middle 80% of its filled states, over all its element's atoms, and its marks are the means around their 10% and 90% points. Its count includes its share of the bonds, so a formally empty shell has one too.", "Energies are from the Fermi level, and states are counted down to −12 eV, or −17 for W 5d. A shell may have gaps between its marks, so its centre is a mean and needn't be a level. Weight in a distant band can pull a mark far out, and the centre too.", "Densities of states are of both spins, and are converged to about 5%, except beside narrow peaks and in dips. Those at the Fermi level are averaged over about 0.1 eV, so beside a steep edge they take in its tail.", "The rest of the states lies in shells that aren't named, such as most elements' outer s, or in no orbital, as between the atoms. Most metals' empty p shells aren't projected on, so their neighbours' counts and shares take in part of that weight.", "These states are calculated without spin–orbit coupling, which would split W 5d."], "caution": "The crystal's structure or ground state is in some doubt; see the notes after the results.", "values": {"filled_shells": {"W 5d": {"electrons_per_atom": 4.8, "centre_eV": -3.52, "lower_mark_eV": -5.7, "upper_mark_eV": -0.9}, "Ni 3d": {"electrons_per_atom": 8.8, "centre_eV": -1.93, "lower_mark_eV": -4.1, "upper_mark_eV": -0.6}, "Rh 4d": {"electrons_per_atom": 8.2, "centre_eV": -3.1, "lower_mark_eV": -5.4, "upper_mark_eV": -0.7}}, "states_at_the_fermi_level_per_eV_per_atom": 1.01, "mean_states_per_eV_per_atom_in_ranges_from_the_fermi_level": {"−1.5 to 0 eV": 1.45, "−0.3 to 0 eV": 1.16, "0 to 0.3 eV": 0.97, "0 to 1.5 eV": 0.82}, "shares_at_the_fermi_level_percent": {"Rh 4d": 65, "Ni 3d": 24, "W 5d": 4, "the rest": 7}, "states_at_the_fermi_level_per_eV_per_atom_of_its_element": {"W 5d": 0.39, "Ni 3d": 1.09, "Rh 4d": 0.99}}, "structure": {"cell": {"a": 8.348, "b": 3.774, "c": 7.936, "beta": 107.37}, "sites": [["W", "2a", 0, 0, 0], ["Ni", "4i", 0.3337, 0, 0.7795], ["Rh", "4i", 0.0047, 0, 0.3277], ["Rh", "4i", 0.336, 0, 0.1123], ["Rh", "4i", 0.335, 0, 0.448]], "relaxed_in": "r²SCAN", "starting_structure": "a calculated one from the Alexandria database"}, "ground_state": {"method": "r²SCAN", "program": "our DFT code", "energy_above_hull_meV_per_atom": 49, "magnetic_order": "ferromagnetic", "kind_of_order_is_decided_in_this_method": false}, "notes_on_the_results": {"notes": ["Within 1.5 eV of the Fermi level the density of states, per eV and atom and averaged over about 0.1 eV, is highest (1.72) at −1.30 eV. Within 1.5 eV of the Fermi level it is lowest (0.72) at +0.75 eV.", "The remaining notes are on the crystal's structure and ground state.", "The magnetic order is undecided, since the lowest states are too close to rank with confidence. DFT often gives a metal weak moments that the real one lacks, so this one's may not be real."]}, "run_times": {"this_property": ["Our DFT code, r²SCAN single point with density of states (9 atoms, 500 k-points, 3,249-point k-mesh for the density of states, spin-polarised): 2.0 min on 16 vCPUs (AMD EPYC)."]}}